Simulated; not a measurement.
{"formula": "CaCr2O4", "space_group": "Pmmn", "property": "band gap and magnetic moments under pressure", "method": {"name": "r²SCAN+U (U = 1 eV on Cr), from cells of slightly less and more volume with the shape and atoms relaxed, at 0 K", "program": "dft", "known_error": "In our tests of r²SCAN on nine mostly stiff crystals without moments, the gap's dE/d ln V was on average 1.0 eV from the measured one and its dE/dP 7 meV per GPa, though a soft crystal's error per GPa can be many times that, and those tests say nothing of a magnet's slopes."}, "notes": ["The remaining notes are on the crystal's structure and ground state.", "A real form can lie above another if it is made at high pressure or temperature. DFT can also misrank two forms, as r²SCAN puts rutile above anatase, and hcp Co above bcc.", "In our tests on oxides, the gap in r²SCAN with a U missed measured ones by 0.5 eV on average, and was about as often too wide as too narrow.", "r²SCAN+U can choose the wrong magnetic order, or give one to a crystal that really has none."], "structure": {"origin_choice": 2, "cell": {"a": 5.852, "b": 11.034, "c": 5.075}, "sites": [["Ca", "2a", 0.25, 0.25, 0.1488], ["Ca", "2b", 0.25, 0.75, 0.4619], ["Cr", "4c", 0, 0, 0], ["Cr", "4e", 0.25, 0.0088, 0.5101], ["O", "4e", 0.25, 0.0985, 0.8439], ["O", "4e", 0.25, 0.5881, 0.18], ["O", "8g", 0.0031, 0.6006, 0.6647]], "relaxed_in": "r²SCAN+U (U = 1 eV on Cr)", "starting_structure": "a measured one from the Crystallography Open Database"}, "values": {"gap_slope_with_pressure_meV_per_GPa": 9.0, "gap_slope_with_log_volume_eV": -1.28, "least_direct_gap_slope_with_log_volume_eV": -1.39, "log_moment_slope_with_log_volume": 0.19, "hydrostatic_bulk_modulus_GPa": 142}, "measured": ["Measured on CaCr2O4 (Pnma): bulk modulus 183 GPa (295 K, synchrotron X-ray diffraction to 16.2 GPa)."], "ground_state": {"method": "r²SCAN+U", "program": "dft", "energy_above_hull_meV_per_atom": 11, "band_gap_eV": 3.21, "magnetic_order": "antiferromagnetic"}, "notes_on_the_results": {"notes": ["With 2% less and more volume (steps of 0.02 in ln V), and the shape and atoms relaxed, in the same magnetic order, the pressure changes by +2.95 and −2.72 GPa, which is a bulk modulus of 142 GPa. Each 1% of volume changes a by 0.32%, b by 0.38% and c by 0.30%.", "The r²SCAN+U gap changes by +25 meV when squeezed and by −26 meV when stretched, so dE/d ln V is −1.28 eV and dE/dP is 9.0 meV per GPa.", "The least direct gap changes by +28 meV when squeezed and by −28 meV when stretched, so its dE/d ln V is −1.39 eV and its dE/dP is 9.8 meV per GPa.", "The integral of the spin density's size, which is 0.87 μB per atom, changes by −0.37% when squeezed and by +0.37% when stretched, so d ln m/d ln V is 0.19.", "The remaining notes are on the crystal's structure and ground state.", "The crystal lies 11 meV per atom above another structure of this formula, a measured one (COD 2002210) in space group Pnma."]}, "run_times": {"this_property": ["r²SCAN+U relaxation in a fixed cell, 6 runs (56 atoms, 60 k-points, spin-polarised): from 58 s (2 steps) to 2.0 min (4 steps) on 16 vCPUs (AMD EPYC), summing to 8.8 min.", "r²SCAN+U single point with band energies, 3 runs (56 atoms, 60 k-points, bands at 71 k-points, spin-polarised): 2.1 to 2.7 min each on 16 vCPUs (AMD EPYC), summing to 7.4 min.", "Together these used 4.3 vCPU-hours."]}}